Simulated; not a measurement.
{"formula": "RuW2Se4", "space_group": "P-1", "property": "band gap under pressure", "method": {"name": "r²SCAN, from cells of slightly less and more volume with the shape and atoms relaxed, at 0 K", "program": "dft", "known_error": "In our tests of r²SCAN on nine mostly stiff crystals without moments, the gap's dE/d ln V was on average 1.0 eV from the measured one and its dE/dP 7 meV per GPa, though a soft crystal's error per GPa can be many times that."}, "notes": ["The slopes leave out spin–orbit coupling, which can change them."], "caution": "Some of these results are doubtful; see the notes after them.", "values": {"gap_slope_with_pressure_meV_per_GPa": -13.6, "gap_slope_with_log_volume_eV": 0.68, "least_direct_gap_slope_with_log_volume_eV": 1.22, "hydrostatic_bulk_modulus_GPa": 49.8}, "structure": {"cell": {"a": 6.695, "b": 6.688, "c": 6.844, "alpha": 94.29, "beta": 92.15, "gamma": 94.02}, "sites": [["Ru", "2i", 0.0899, 0.4492, 0.2634], ["W", "2i", 0.0418, 0.2358, 0.9101], ["W", "2i", 0.2633, 0.5847, 0.9485], ["Se", "2i", 0.1276, 0.8717, 0.7701], ["Se", "2i", 0.217, 0.3774, 0.6194], ["Se", "2i", 0.2881, 0.7789, 0.2833], ["Se", "2i", 0.3703, 0.2677, 0.1213]], "relaxed_in": "r²SCAN", "starting_structure": "a guess, made by putting other elements into another crystal's structure, and relaxing or resizing it with learned potentials"}, "ground_state": {"method": "r²SCAN", "program": "dft", "energy_above_hull_meV_per_atom": 0, "band_gap_eV": 0.63, "band_gap_with_spin_orbit_eV": 0.62, "magnetic_order": "none"}, "notes_on_the_results": {"notes": ["With 2% less and more volume (steps of 0.02 in ln V), and the shape and atoms relaxed, the pressure changes by +1.06 and −0.94 GPa, which is a bulk modulus of 49.8 GPa. Each 1% of volume changes a by 0.31%, b by 0.31% and c by 0.37%, and the angles too.", "The r²SCAN gap changes by −14 meV when squeezed and by +13 meV when stretched, so dE/d ln V is 0.68 eV and dE/dP is −13.6 meV per GPa.", "The least direct gap changes by −25 meV when squeezed and by +24 meV when stretched, so its dE/d ln V is 1.22 eV and its dE/dP is −24.5 meV per GPa.", "A slope of under 1 eV in the volume is within the method's error, so even its sign is unsure.", "The remaining notes are on the crystal's structure and ground state.", "At its size, the gap in r²SCAN is typically 20 to 40% too narrow, by our tests, and can be under half the real one."]}, "run_times": {"this_property": ["r²SCAN relaxation in a fixed cell, 9 runs (14 atoms, 128 k-points): from 23 s (3 steps) to 51 s (5 steps) on 16 vCPUs (AMD EPYC), summing to 5.9 min.", "r²SCAN single point with band energies, 3 runs (14 atoms, 90 k-points): from 15 s to 18 s (both of those: bands at 85 k-points) on 16 vCPUs (AMD EPYC), summing to 50 s.", "Together these used 1.8 vCPU-hours."]}}